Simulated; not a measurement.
{"formula": "Nb2CrRu", "space_group": "P4/mmm", "property": "electric field gradients and quadrupole couplings", "method": {"name": "r²SCAN", "program": "dft", "known_error": "In our tests on 74 crystals, 83 quadrupole couplings of various elements lay typically 10% from the measured ones, and within 25% four times in five, though small ones can be far off."}, "notes": ["The gradients are for atoms at rest. Vzz is the tensor's principal value of largest size. A coupling is the size of eQVzz/h, for the isotope's tabulated quadrupole moment Q (Stone, IAEA, INDC(NDS)-0833, 2021).", "The remaining notes are on the crystal's structure and ground state.", "r²SCAN puts the magnetic metals Cr, Fe and Co too low in energy beside many of their compounds, so one that has been made can seem unstable, most of all where that element is among its competing phases."], "caution": "Some of these results are doubtful; see the notes after them.", "values": {"sites": {"Nb": {"Vzz_1e21_V_per_m2": -0.39, "asymmetry": 0.0, "Vzz_axis": "along c", "isotope": "93Nb", "quadrupole_coupling_size_MHz": 2.99, "highest_NQR_line_MHz": 0.499}, "Cr": {"Vzz_1e21_V_per_m2": 2.03, "asymmetry": 0.0, "isotope": "53Cr", "quadrupole_coupling_size_MHz": 7.34, "highest_NQR_line_MHz": 3.67}, "Ru": {"Vzz_1e21_V_per_m2": -1.8, "asymmetry": 0.0, "isotope": "101Ru", "quadrupole_coupling_size_MHz": 20.0, "highest_NQR_line_MHz": 6.01}}}, "structure": {"cell": {"a": 3.114, "c": 6.268}, "sites": [["Nb", "2g", 0, 0, 0.2402], ["Cr", "1c", 0.5, 0.5, 0], ["Ru", "1d", 0.5, 0.5, 0.5]], "relaxed_in": "r²SCAN", "starting_structure": "a calculated one from the Alexandria database"}, "ground_state": {"method": "r²SCAN", "program": "dft", "energy_above_hull_meV_per_atom": 49, "magnetic_order": "none"}, "notes_on_the_results": {"notes": ["By Löwdin's projections, Nb's d orbitals hold 4.20 electrons, and dxy + dx²−y² − (dxz + dyz)/2 − dz² is 0.00, with z along the axis of Vzz. These counts move charge from anions to cations, so they compare only between sites with like neighbours, and to about 0.03 electron. A positive imbalance makes Vzz more positive, but uneven p orbitals, which aren't counted, often outweigh it.", "At Cr and Ru, a coarser mesh of k-points may change the gradient by up to a quarter, or by 0.04 × 10²¹ V/m² where it is small."]}, "run_times": {"this_property": ["r²SCAN single point with electric field gradients (4 atoms, 16,250 k-points): 14 s on 16 vCPUs (AMD EPYC).", "r²SCAN single point with electric field gradients (4 atoms, 6,084 k-points): 23 s on 4 vCPUs (AMD EPYC).", "r²SCAN single point (4 atoms, 3,388 k-points): 20 s on 4 vCPUs (AMD EPYC).", "Together these used 6.6 vCPU-minutes."]}}